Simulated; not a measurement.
{"material": "5 layers of WSe₂, stacked as AbA CaC AcA CaC AbA", "series": ["5 layers of WSe₂: the stacking changes"], "method": "Plane-wave PAW DFT in VASP, with static nuclei and a dipole correction, for a free-standing stack. It's relaxed in r²SCAN+rVV10 at 380 eV and 12×12 k-points, and again in each of rev-vdW-DF2, optB86b-vdW and LDA, on that method's own lattice. The lattice is the lone layer's. HSE06-D3(BJ) gives single points on the r²SCAN+rVV10 structures, at 350 eV and 6×6 k-points. Levels are generalised Kohn–Sham ones, on the mesh and the lines of symmetry, or for HSE06 on its mesh and at the main method's edges and valleys. Spin–orbit coupling is left out unless it's named, and starts with spin were tried in r²SCAN+rVV10. Each layer's type of structure is assumed, and it may never have been made in that form. The stacking is chosen, and keeps its threefold symmetry. It needn't be the lowest. The FFT grids are set by hand, so that compared runs share them, and VASP warns wherever one is under its accurate size.", "definitions": "A stacking's letters are its planes' sites from the bottom, with capitals for the anions and a space between layers. Two layers are parallel if the sites run the same way from the first plane of each to its second. The binding energy is against the layers alone on the same lattice, per area of one interface, and a spacing is between the facing planes of atoms. The potential's step is the electrostatic potential in the vacuum above less that below, and so is positive where the dipole points up. An electron's vacuum level is that much higher below than above. The polarisation is the dipole per area, which is ε₀ times the step. The moved electrons are those that cross the middle of a gap as the layers are put together.", "known_errors": ["Against measurements, r²SCAN+rVV10's mean absolute error, as a share of their mean, is 16% for the steps of BN's and four dichalcogenides' parallel stacks of 2 to 6 layers (chiefly Wang et al., arXiv:2108.07659, and Cao et al., arXiv:2407.20303; 14 values, mostly too low; 18% in changes between like cases, with 13 of 16 the right way; mark met); 0.3% for hexagonal layers' lattice constants, against their bulk crystals' (11 values, mostly too high; 2.2% in changes between like cases, with 53 of 53 the right way; mark met); 1.6% for the distances between layers' middles, against their bulk crystals' (13 values, mostly too high; 3.4% in changes between like cases, with 67 of 67 the right way; mark met). The marks are our own, and were set beforehand.", "r²SCAN+rVV10's steps are 10% off measured ones in bilayers and 20% in thicker stacks, for BN and dichalcogenides. It puts MoS₂'s above those of WS₂, MoSe₂ and WSe₂, where the one study of all four puts it lowest.", "The LDA has no long-range dispersion. Its binding energies in an early sample of bilayers differ from r²SCAN+rVV10's by 34% (144 cases, mostly below, and 50% at worst).", "Band edges and gaps weren't checked against measurements. These methods' gaps, HSE06's included, are usually under a free layer's quasiparticle gap."], "layers": [{"layer": "WSe₂", "structure": "trigonal prismatic (H)", "r²SCAN+rVV10": {"own_lattice_constant_A": 3.303, "strain_percent": 0.0, "size_of_its_own_step_V": 0.0}}], "each_layer_against_the_one_below": ["parallel", "antiparallel", "antiparallel", "parallel"], "lattice_constant_A": {"r²SCAN+rVV10": 3.303, "rev-vdW-DF2": 3.299, "optB86b-vdW": 3.297, "LDA": 3.252}, "binding_energy_meV_per_A2": {"r²SCAN+rVV10": 22.2, "LDA": 12.92}, "spacings_from_the_bottom_A": {"r²SCAN+rVV10": [3.279, 3.258, 3.258, 3.279], "rev-vdW-DF2": [3.186, 3.179, 3.179, 3.186], "optB86b-vdW": [3.199, 3.189, 3.189, 3.199], "LDA": [3.083, 3.074, 3.074, 3.083]}, "potential's_step_mV": {"r²SCAN+rVV10": 0.0, "rev-vdW-DF2": 0.0, "optB86b-vdW": 0.0, "LDA": 0.0, "HSE06-D3(BJ)": 0.0}, "methods_agree_on_its_sign": "too small to tell", "polarisation_pC_per_m": {"r²SCAN+rVV10": 0.0, "rev-vdW-DF2": 0.0, "optB86b-vdW": 0.0, "LDA": 0.0, "HSE06-D3(BJ)": 0.0}, "rise_of_the_mean_potential_at_the_atoms_from_each_layer_to_the_next_mV": {"r²SCAN+rVV10": [53.8, 0.6, -0.6, -53.8], "rev-vdW-DF2": [61.1, 0.7, -0.7, -61.1], "rev-vdW-DF2 with spin–orbit coupling": [60.1, 0.5, -0.5, -60.1], "optB86b-vdW": [57.6, 0.7, -0.7, -57.6], "LDA": [76.6, 1.0, -1.0, -76.6], "HSE06": [51.4, 0.5, -0.5, -51.4]}, "electrons_moved_up_across_each_gap_1e12_per_cm2": {"r²SCAN+rVV10": [-1.49, 0.01, -0.01, 1.49]}, "gap_eV": {"r²SCAN+rVV10": 1.225, "rev-vdW-DF2": 1.038, "rev-vdW-DF2 with spin–orbit coupling": 0.939, "optB86b-vdW": 1.063, "LDA": 0.951, "HSE06": 1.617}, "valence_and_conduction_edges_against_the_vacuum_above_eV": {"r²SCAN+rVV10": [-5.111, -3.886], "rev-vdW-DF2": [-5.139, -4.101], "rev-vdW-DF2 with spin–orbit coupling": [-5.084, -4.145], "optB86b-vdW": [-5.099, -4.036], "LDA": [-5.128, -4.177], "HSE06": [-5.283, -3.666]}, "their_places": {"r²SCAN+rVV10": ["Γ, with 7%, 26%, 35%, 26% and 7% on the layers from the bottom", "0.53 of the way from Γ to K, with 6%, 25%, 38%, 25% and 6% on the layers from the bottom"], "rev-vdW-DF2 with spin–orbit coupling": ["Γ, with 7%, 26%, 34%, 26% and 7% on the layers from the bottom", "0.56 of the way from Γ to K, with 9%, 30%, 22%, 30% and 9% on the layers from the bottom"], "HSE06": ["Γ, with 6%, 26%, 36%, 26% and 6% on the layers from the bottom", "0.53 of the way from Γ to K, with 6%, 25%, 38%, 25% and 6% on the layers from the bottom"]}, "r²SCAN+rVV10_structure": {"cell_A": [[2.8606, -1.6516, 0.0], [2.8606, 1.6516, 0.0], [0.0, 0.0, 44.0]], "fractional_positions": {"Se": "0.0000 0.0000 0.1619; 0.0000 0.0000 0.2377; 0.6667 0.6667 0.3122; 0.6667 0.6667 0.3880; 0.0000 0.0000 0.4621; 0.0000 0.0000 0.5379; 0.6667 0.6667 0.6120; 0.6667 0.6667 0.6878; 0.0000 0.0000 0.7623; 0.0000 0.0000 0.8381", "W": "0.3333 0.3333 0.1998; 0.0000 0.0000 0.3501; 0.6667 0.6667 0.5000; 0.0000 0.0000 0.6499; 0.3333 0.3333 0.8002"}}, "run_times": ["r²SCAN+rVV10 relaxation in VASP, 3 runs (3 atoms): 64 to 112 s each on 8 vCPUs (AMD EPYC).", "r²SCAN+rVV10 relaxation in VASP (15 atoms): 757 s on 16 vCPUs (Intel Xeon).", "r²SCAN+rVV10 single point and bands in VASP (15 atoms): 434 s on 32 vCPUs (AMD EPYC).", "rev-vdW-DF2 relaxation in VASP, 2 runs (3 atoms): 71 to 74 s each on 8 vCPUs (AMD EPYC).", "rev-vdW-DF2 relaxation in VASP (15 atoms): 379 s on 16 vCPUs (AMD EPYC).", "rev-vdW-DF2 single point and bands in VASP (15 atoms): 275 s on 16 vCPUs (AMD EPYC).", "rev-vdW-DF2 single point and bands with spin–orbit coupling in VASP (15 atoms): 858 s on 32 vCPUs (AMD EPYC).", "optB86b-vdW relaxation in VASP, 2 runs (3 atoms): 71 to 81 s each on 8 vCPUs (AMD EPYC, Intel Xeon).", "optB86b-vdW relaxation in VASP (15 atoms): 377 s on 16 vCPUs (AMD EPYC).", "optB86b-vdW single point and bands in VASP (15 atoms): 241 s on 16 vCPUs (AMD EPYC).", "LDA relaxation in VASP, 2 runs (3 atoms): 26 to 29 s each on 8 vCPUs (AMD EPYC).", "LDA relaxation in VASP (15 atoms): 306 s on 16 vCPUs (Intel Xeon).", "LDA single point and bands in VASP (15 atoms): 211 s on 16 vCPUs (AMD EPYC).", "r²SCAN+rVV10 single points with spin in VASP (15 atoms): 1,141 s on 16 vCPUs (AMD EPYC).", "r²SCAN+rVV10 single points of the layers, together and alone, in VASP (15 atoms): 477 s on 16 vCPUs (AMD EPYC).", "HSE06-D3(BJ) single point in VASP (15 atoms): 1,172 s on 32 vCPUs (AMD EPYC)."]}